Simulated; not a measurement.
{"formula": "NaSrScCl6", "space_group": "P-31c", "property": "band gap", "method": {"name": "HSE06, without phonons or spin–orbit coupling, but for the values that name the coupling", "program": "dft"}, "values": {"band_gap_eV": 5.43, "gap_type": "indirect", "valence_top_at": "Γ", "conduction_bottom_at": "L", "least_direct_gap_eV": 5.55, "least_direct_gap_at": "Γ", "band_gap_with_spin_orbit_eV": 5.42}, "structure": {"cell": {"a": 6.937, "c": 11.582}, "sites": [["Na", "2b", 0, 0, 0], ["Sr", "2c", "1/3", "2/3", 0.25], ["Sc", "2d", "2/3", "1/3", 0.25], ["Cl", "12i", 0.0425, 0.3685, 0.6264]], "relaxed_in": "r²SCAN+rVV10", "starting_structure": "a calculated one from the Alexandria database"}, "ground_state": {"method": "r²SCAN+rVV10", "program": "dft", "energy_above_hull_meV_per_atom": 32, "band_gap_eV": 4.28, "magnetic_order": "none"}, "notes_on_the_results": {"notes": ["The gap with spin–orbit coupling is HSE06's, less the 0.01 eV that the coupling takes from the gap in r²SCAN on this structure."], "on_the_method": {"known_error": "In our tests on ten ionic halides to which it gave 4 to 6 eV, HSE06 was 1.1 to 2.6 eV narrower than the measured band gap."}}, "run_times": {"this_property": ["HSE06 single point with band energies (18 atoms, 12 k-points, bands at 2 k-points): 21 s on 16 vCPUs (Intel Xeon).", "r²SCAN single point, 2 runs (18 atoms): 11 s (32 k-points) and 19 s (81 k-points) on 4 vCPUs (Intel Xeon).", "r²SCAN single point with band energies (18 atoms, 32 k-points, bands at 25 k-points): 8 s on 16 vCPUs (Intel Xeon).", "r²SCAN single point with band energies (18 atoms, 32 k-points, bands at 17 k-points): 19 s on 4 vCPUs (Intel Xeon).", "r²SCAN+SOC single point with band energies (18 atoms, 32 k-points, with a search for the band edges over many further k-points): 23 s on 16 vCPUs (Intel Xeon).", "Together these used 17 vCPU-minutes.", "Of these, the runs added for a study of the band edges with spin–orbit coupling (methods run: r²SCAN, r²SCAN+SOC) used 12 vCPU-minutes.", "A calculation may also rest on runs that weren't added for it."]}}